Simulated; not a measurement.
{"formula": "Ti6TaFe5", "space_group": "Immm", "property": "orbital make-up of the electronic states", "method": {"name": "r²SCAN, with Löwdin's projections of the states", "program": "our DFT code", "known_error": "In our tests on 61 crystals, our DFT code and VASP agreed within 0.05 eV on a centre and 1 point on a share nine times in ten, but another choice of orbitals often changes a share by 10 to 60% of itself, and typically moves a centre by 0.1 eV, or by 0.3 for an early metal's d and 0.7 for a metal's p."}, "notes": ["Our DFT code projects the states on free atoms' orbitals, made orthogonal by Löwdin's method, and our own script averages over energy, so counts and shares are approximate.", "A shell's centre is the mean energy of the middle 80% of its filled states, over all its element's atoms, and its marks are the means around their 10% and 90% points. Its count includes its share of the bonds, so a formally empty shell has one too.", "Energies are from the Fermi level, and states are counted down to −12 eV, or −17 for Ti 3d and Ta 5d. A shell may have gaps between its marks, so its centre is a mean and needn't be a level. Weight in a distant band can pull a mark far out, and the centre too.", "Densities of states are of both spins, and are converged to about 5%, except beside narrow peaks and in dips. Those at the Fermi level are averaged over about 0.1 eV, so beside a steep edge they take in its tail.", "The rest of the states lies in shells that aren't named, such as most elements' outer s, or in no orbital, as between the atoms. Most metals' empty p shells aren't projected on, so their neighbours' counts and shares take in part of that weight.", "These states are calculated without spin–orbit coupling, which would split Ta 5d.", "The remaining notes are on the crystal's structure and ground state.", "r²SCAN puts the magnetic metals Cr, Fe and Co too low in energy beside many of their compounds, so one that has been made can seem unstable, most of all where that element is among its competing phases.", "r²SCAN can give a metal moments that are too large, or that the real one lacks, and can choose the wrong order."], "values": {"filled_shells": {"Ti 3d": {"electrons_per_atom": 2.9, "centre_eV": -1.72, "lower_mark_eV": -3.5, "upper_mark_eV": -0.4}, "Ta 5d": {"electrons_per_atom": 4.4, "centre_eV": -1.59, "lower_mark_eV": -3.6, "upper_mark_eV": -0.3}, "Fe 3d": {"electrons_per_atom": 6.9, "centre_eV": -2.03, "lower_mark_eV": -3.3, "upper_mark_eV": -0.5}}, "states_at_the_fermi_level_per_eV_per_atom": 0.8, "mean_states_per_eV_per_atom_in_ranges_from_the_fermi_level": {"−1.5 to 0 eV": 1.36, "−0.3 to 0 eV": 1.1, "0 to 0.3 eV": 0.75, "0 to 1.5 eV": 0.79}, "shares_at_the_fermi_level_percent": {"Fe 3d": 37, "Ti 3d": 36, "Ta 5d": 11, "the rest": 16}, "states_at_the_fermi_level_per_eV_per_atom_of_its_element": {"Ti 3d": 0.57, "Ta 5d": 1.1, "Fe 3d": 0.71}}, "structure": {"cell": {"a": 4.293, "b": 6.16, "c": 12.902}, "sites": [["Ti", "4g", 0, 0.2658, 0], ["Ti", "8l", 0, 0.2429, 0.3286], ["Ta", "2b", 0, 0.5, 0.5], ["Fe", "2c", 0.5, 0.5, 0], ["Fe", "4i", 0, 0, 0.1629], ["Fe", "4j", 0.5, 0, 0.3305]], "relaxed_in": "r²SCAN", "starting_structure": "a guess, made by putting other elements into a known structure and scaling its cell"}, "ground_state": {"method": "r²SCAN", "program": "our DFT code", "energy_above_hull_meV_per_atom": 118, "magnetic_order": "ferrimagnetic"}, "notes_on_the_results": {"notes": ["Within 1.5 eV of the Fermi level the density of states, per eV and atom and averaged over about 0.1 eV, is highest (1.57) at −0.60 eV. Within 1.5 eV of the Fermi level it is lowest (0.60) at +0.55 eV."]}, "run_times": {"this_property": ["Our DFT code, r²SCAN single point with density of states (12 atoms, 9×9×9 k-mesh, 16×16×16 k-mesh for the density of states, spin-polarised): 2.4 min on 16 vCPUs (AMD EPYC)."]}}